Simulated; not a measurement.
{"material": "amorphous Ge₂₈Ag₉Te₆₃", "family": "selector and phase-change alloys", "design": {"base": "Te", "second": "Ge", "second_percent": 28, "third": "Ag", "third_percent": 9, "fourth": null, "fourth_percent": 0}, "nominal_atomic_percent": {"Ag": 9.0, "Ge": 28.0, "Te": 63.0}, "method": "One cell of this glass, which learned potentials quenched from the melt and DFT then relaxed. One cell's values scatter about the glass's. The melts were cooled under a load, which was chosen to bring six trial glasses near their measured densities. So fast a quench leaves more disorder than a real glass has, and the composition may really crystallise or unmix. VASP then calculated the cells in r²SCAN+rVV10 at one k-point, without spin. A cell counts as relaxed if no force is over 0.15 eV/Å. A learned potential proposes how the ions follow a strain or a field, and directions in which it slides are pinned. That can leave one cell's modulus a fifth too high. The moduli are Voigt's averages, an upper bound. Neighbours are counted within 0.4 Å of the sum of their covalent radii but not across four-membered rings, and their means are over the atoms. The mean bond length averages each kind of bond's median. The formation energy is from the elements' crystals and molecules, whose runs had their own cutoff and k-meshes, with no correction. The electrons' responses are plain r²SCAN's. The spectrum is of independent electrons on a finer mesh, with the empty bands raised by HSE06's shift. Tauc's line is fitted where α is 100,000 to 400,000 per cm. The index is at 1550 nm, from that spectrum alone. The index leaves out the defects' absorption, below the Tauc gap or under 0.25 eV in r²SCAN. A nearly gapless cell's index can be a fifth from the others'.", "check_against_measurements": {"summary": "Against measurements on chalcogenide films and glasses, this method's mean error, and its root-mean-square error in a change, were: density 3% low and 4% (32 cases, and 1 with no value); Young's modulus 14% low and 20% (32 cases); index 7% high and 11% (18 cases); dielectric constant κ 4% high and 24% (8 cases, and 2 with no value); Tauc gap 22% low and 29% (27 cases). Over amorphous materials of all sorts, they were 1% high and 2% for 50 bond lengths, and 1% high and 13% for 53 coordination numbers. Between like materials the Tauc gap did no better than predicting no change. There were too few cases to judge dielectric constant κ. No formation energy or thermal conductivity was compared.", "properties": {"density": {"bar": "met", "least_change_taken_as_resolved": "10%"}, "Young's modulus": {"bar": "missed, with an error in a change of 20%, against a bar of 13% and 44% for predicting no change", "least_change_taken_as_resolved": "22%"}, "refractive index": {"bar": "missed, with an error in a change of 11%, against a bar of 3.5% and 22% for predicting no change", "least_change_taken_as_resolved": "13%"}, "mean bond length": {"bar": "missed, with an error in a change of 2.7% among films, against a bar of 2% and 22% for predicting no change", "least_change_taken_as_resolved": "4%"}, "mean coordination number": {"bar": "missed, with an error in a change of 13% (15% among films), against a bar of 10% and 69% for predicting no change", "least_change_taken_as_resolved": "17%"}}, "failed": {"Tauc gap, between like materials": "an error in a change of 29%, against a bar of 9% and 24% for predicting no change"}}, "atoms_in_the_cell": {"Ag": 8, "Ge": 28, "Te": 62}, "density_g_per_cm3": 5.765, "youngs_modulus_gpa": 23.276, "mean_coordination": 3.082, "mean_bond_length_angstrom": 2.775, "formation_energy_ev_per_atom": 0.067, "refractive_index": 4.925, "bulk_modulus_gpa": 21.752, "shear_modulus_gpa": 8.806, "hse06_gap_between_levels_at_gamma_ev": 0.552, "failures": ["It gave no response to a field. Its gap in r²SCAN is under 0.25 eV, which is too narrow for a finite field."], "structure_from_the_learned_potential": {"cubic_cell_side_angstrom": 14.475, "positions_angstrom": {"Ag": [[7.544, 1.862, 7.61], [13.561, 9.619, 4.318], [9.888, 4.531, 4.232], [14.231, 1.446, 13.683], [10.305, 12.633, 10.933], [4.294, 1.184, 1.912], [7.641, 8.047, 11.763], [13.872, 3.809, 6.799]], "Ge": [[13.357, 12.272, 5.083], [7.936, 1.927, 13.841], [0.24, 9.486, 7.703], [3.36, 2.732, 12.957], [12.319, 2.509, 2.941], [12.235, 5.004, 10.588], [1.523, 0.153, 7.336], [8.384, 7.206, 6.738], [2.436, 6.861, 8.021], [7.994, 4.083, 10.287], [5.935, 9.542, 2.095], [4.85, 14.452, 5.388], [6.011, 0.409, 10.774], [1.573, 14.35, 3.443], [11.011, 10.312, 11.923], [10.264, 8.107, 3.146], [13.121, 10.348, 13.305], [11.954, 7.118, 11.915], [7.757, 12.606, 2.801], [6.065, 4.302, 3.999], [5.976, 4.981, 14.27], [3.085, 9.7, 9.919], [4.615, 12.419, 4.081], [11.53, 13.553, 0.408], [6.148, 10.604, 8.998], [8.845, 12.124, 6.682], [14.443, 2.312, 9.973], [3.425, 7.187, 0.518]], "Te": [[2.512, 9.149, 1.834], [1.022, 7.684, 4.244], [7.498, 7.848, 3.667], [5.765, 2.852, 9.607], [10.546, 13.589, 8.339], [6.411, 10.756, 4.873], [7.395, 0.539, 5.088], [7.847, 12.368, 13.452], [0.414, 13.111, 9.252], [2.162, 11.907, 4.636], [7.09, 13.581, 8.239], [12.401, 13.773, 12.452], [11.851, 8.778, 9.921], [10.927, 6.831, 5.437], [8.642, 6.507, 9.517], [8.312, 10.493, 1.073], [0.593, 9.024, 10.319], [3.284, 1.814, 4.546], [4.066, 13.779, 7.752], [1.694, 2.708, 7.957], [7.927, 5.393, 2.35], [11.973, 11.018, 1.165], [9.878, 2.42, 9.353], [10.881, 12.794, 4.242], [0.018, 11.532, 2.416], [12.767, 11.936, 7.933], [3.59, 5.08, 2.149], [8.579, 0.55, 11.587], [5.209, 8.137, 10.097], [1.687, 1.126, 11.759], [5.797, 6.014, 7.637], [11.606, 2.876, 11.941], [8.322, 4.551, 12.859], [14.446, 3.722, 4.014], [0.338, 4.932, 10.529], [8.631, 9.771, 8.118], [13.713, 6.1, 2.702], [5.278, 1.05, 13.448], [7.706, 4.32, 6.24], [11.317, 4.264, 1.278], [3.723, 5.921, 5.817], [13.334, 4.142, 13.793], [5.171, 12.868, 1.632], [7.97, 10.841, 11.041], [2.239, 3.012, 0.84], [14.434, 6.815, 6.883], [6.913, 2.056, 2.72], [14.18, 0.387, 5.391], [11.475, 4.494, 8.076], [5.903, 7.699, 14.208], [13.77, 7.838, 13.827], [4.213, 4.983, 11.944], [2.022, 6.517, 12.939], [13.437, 0.448, 1.678], [9.365, 0.181, 1.267], [10.703, 2.0, 4.847], [2.942, 9.52, 7.268], [9.977, 8.13, 13.357], [10.914, 10.015, 4.974], [3.847, 11.974, 10.954], [3.047, 10.719, 13.361], [0.579, 12.101, 13.102]]}}, "structure_relaxed_by_dft": {"cubic_cell_side_angstrom": 14.601, "positions_angstrom": {"Ag": [[7.74, 1.882, 7.638], [13.911, 9.767, 4.547], [9.902, 4.435, 4.236], [14.55, 1.706, 14.123], [10.373, 12.667, 10.95], [4.469, 1.229, 2.019], [7.962, 8.132, 12.015], [13.993, 3.66, 6.784]], "Ge": [[13.396, 12.479, 5.254], [7.78, 1.777, 13.958], [0.005, 9.416, 7.527], [3.514, 2.705, 12.938], [12.302, 2.52, 2.866], [12.317, 5.117, 10.724], [1.557, 0.439, 7.599], [8.684, 7.063, 6.996], [2.628, 7.079, 8.049], [8.081, 3.961, 10.38], [5.949, 9.515, 2.316], [4.868, 0.093, 5.492], [6.182, 0.188, 10.608], [1.476, 0.136, 3.68], [11.075, 10.288, 12.119], [10.387, 8.179, 3.125], [13.375, 10.523, 13.31], [12.235, 7.188, 12.21], [7.507, 12.699, 2.829], [6.008, 4.32, 4.134], [5.952, 4.998, 14.465], [2.855, 9.93, 9.829], [4.516, 12.681, 4.134], [11.683, 13.591, 0.352], [5.977, 10.773, 9.332], [9.11, 11.714, 6.668], [14.559, 2.713, 9.834], [3.432, 7.299, 0.341]], "Te": [[2.201, 9.232, 1.547], [1.002, 7.579, 4.365], [7.664, 7.958, 3.858], [5.877, 2.707, 9.565], [10.611, 13.366, 8.281], [6.237, 10.884, 4.845], [7.456, 0.482, 5.255], [8.157, 12.538, 13.703], [0.33, 13.82, 9.669], [2.057, 12.276, 4.785], [7.353, 13.518, 7.889], [12.45, 13.775, 12.498], [11.859, 8.716, 10.062], [11.081, 6.748, 5.362], [8.749, 6.441, 9.791], [8.306, 10.566, 1.235], [0.375, 9.239, 10.249], [3.368, 1.973, 4.605], [3.964, 13.922, 7.812], [1.918, 3.012, 7.955], [7.86, 5.442, 2.492], [12.181, 11.051, 1.111], [10.049, 2.317, 9.447], [10.941, 12.857, 4.239], [0.055, 11.632, 2.55], [13.217, 12.12, 8.334], [3.629, 5.218, 2.023], [8.673, 0.461, 11.708], [4.958, 8.322, 10.166], [1.494, 1.465, 11.87], [5.961, 6.199, 7.831], [11.928, 2.877, 12.023], [8.337, 4.361, 12.971], [14.436, 3.74, 3.953], [0.281, 5.378, 10.239], [8.477, 9.57, 8.263], [13.709, 6.213, 2.76], [5.213, 0.764, 13.195], [7.83, 4.421, 6.336], [11.285, 4.367, 1.284], [3.997, 6.18, 5.855], [13.359, 4.301, 14.007], [4.919, 13.058, 1.64], [7.972, 10.871, 11.178], [2.541, 2.903, 0.771], [0.107, 6.646, 6.966], [7.016, 2.225, 2.671], [14.226, 0.566, 5.705], [11.599, 4.389, 8.199], [6.019, 7.713, 14.284], [14.188, 8.077, 14.0], [4.375, 4.98, 12.009], [2.057, 6.472, 12.877], [13.506, 0.453, 1.687], [9.418, 14.582, 1.175], [10.73, 1.852, 4.745], [2.751, 9.718, 7.174], [10.225, 8.036, 13.689], [11.186, 9.993, 4.997], [3.862, 12.097, 10.907], [3.108, 10.716, 13.374], [0.751, 12.261, 13.213]]}}, "run_times": ["melt and quench on the learned potential PET-MAD-S 1.6 (with VASP's single points, to correct its pressure), 6 runs (98 to 102 atoms): 4,287 to 7,262 s each on 4 vCPUs (AMD EPYC).", "r²SCAN+rVV10 relaxation in VASP, 6 runs (98 to 102 atoms): 695 to 1,710 s each on 16 vCPUs (AMD EPYC, Intel Xeon).", "a step, with no result, 4 runs: 97 to 104 s each on 16 vCPUs (AMD EPYC).", "r²SCAN+rVV10 elastic constants in VASP, 6 runs (98 to 102 atoms): 717 to 1,674 s each on 16 vCPUs (AMD EPYC, Intel Xeon).", "HSE06 levels in VASP, 4 runs (98 to 102 atoms): 174 to 277 s each on 16 vCPUs (AMD EPYC, Intel Xeon).", "r²SCAN optical spectrum in VASP, 4 runs (98 to 102 atoms): 501 to 633 s each on 16 vCPUs (AMD EPYC, Intel Xeon)."]}